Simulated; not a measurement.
{"formula": "CrMnAs2", "space_group": "Pnnm", "property": "band gap", "method": {"name": "HSE06, without phonons or spin–orbit coupling", "program": "dft", "known_error": "In our tests HSE06 closed several narrow gaps, of up to 0.3 eV, and an optical one of 0.75 eV. A zero can also be false where the real crystal has a lower symmetry."}, "notes": ["The run keeps the crystal's symmetry, so it could miss a gap that needs orbitals or charges to order.", "The remaining notes are on the crystal's structure and ground state.", "The crystal's relaxation began in space group Pmn2_1 with 8 atoms in the primitive cell, and ended within 0.03 Å of the higher symmetry of space group Pnnm.", "r²SCAN can give a metal moments that are too large, or that the real one lacks, and can choose the wrong order."], "values": {"band_gap_eV": 0.0}, "structure": {"cell": {"a": 5.84, "b": 6.367, "c": 3.686}, "sites": [["Cr", "2a", 0, 0, 0], ["Mn", "2d", 0, 0.5, 0.5], ["As", "4g", 0.2482, 0.3349, 0]], "relaxed_in": "r²SCAN", "starting_structure": "a calculated one, made by putting other elements into a structure from the Materials Project or the Crystallography Open Database and relaxing it with the learned potential PET-OMat"}, "ground_state": {"method": "r²SCAN", "program": "dft", "energy_above_hull_meV_per_atom": 0, "band_gap_eV": 0.0, "magnetic_order": "ferromagnetic"}, "notes_on_the_results": {"notes": ["Neither spin has a gap at the Fermi level in HSE06."]}, "run_times": {"this_property": ["HSE06 single point with band energies (8 atoms, 128 k-points, bands at 7 k-points, spin-polarised): 67 s on 16 vCPUs (AMD EPYC).", "HSE06 single point (8 atoms, 128 k-points, spin-polarised): 50 s on 16 vCPUs (AMD EPYC).", "Together these used 31 vCPU-minutes."]}}